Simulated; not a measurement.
{"formula": "Nb2FeB2", "space_group": "Cmmm", "property": "optical response and colour of a metal", "method": {"name": "r²SCAN", "program": "dft", "known_error": "In our tests on 21 metals, its reflectance near 633 nm missed the measured one by 4 percentage points in the median, but by 19 to 28 in copper, TiN and AuAl₂, and in an earlier test by 38 in VN."}, "notes": ["The spectrum is that of independent particles, without local fields or spin–orbit coupling. The free electrons' damping isn't calculated, but taken as 0.1 eV. The transitions between bands are smeared by 0.1 eV, and their lifetimes, which would smooth peaks and dips, are left out.", "A reflectance is a flat surface's at normal incidence, and the colour is that of its mirror reflection in daylight. They and ε are means over polarisations. The film is free-standing and has that mean ε, and the sunlight is AM1.5G. The sphere is far smaller than the wavelength, and a value for a range is a mean over photon energy.", "These are the figures of the magnetic order that is given, and can change much with that order. The plasma energy and colour can be far off if the moments are false.", "The lowest plasmon is taken as the first energy at which ε₁ rises through zero with an ε₂ under 2, or under 5 if that zero is sharp. The strongest peak of energy loss can lie far higher. Over 8 eV ε₁ often grazes zero, so the plasmon can be many eV wide, and another zero could have counted. Its energy hasn't been tested against measurement.", "The remaining notes are on the crystal's structure and ground state.", "r²SCAN puts the magnetic metals Cr, Fe and Co too low in energy beside many of their compounds, so one that has been made can seem unstable, most of all where that element is among its competing phases.", "r²SCAN can give a metal moments that are too large, or that the real one lacks, and can choose the wrong order."], "caution": "The crystal's structure or ground state is in some doubt; see the notes after the results.", "structure": {"cell": {"a": 3.093, "b": 11.428, "c": 3.262}, "sites": [["Nb", "4i", 0, 0.1356, 0], ["Fe", "2c", 0.5, 0, 0.5], ["B", "4j", 0, 0.2915, 0.5]], "relaxed_in": "r²SCAN", "starting_structure": "a calculated one from the Open Quantum Materials Database"}, "values": {"unscreened_plasma_energy_of_free_electrons_eV": 3.37, "least_unscreened_plasma_energy_over_polarisations_eV": 3.0, "polarisation_of_plasmon_and_onset": "along a", "lowest_plasmon_eV": 21.86, "interband_onset_eV": null, "reflectance_percent": {"450 nm": 50, "550 nm": 51, "633 nm": 52, "650 nm": 52}, "permittivity_at_633_nm": {"ε1": 6.8, "ε2": 22}, "interband_ε2": {"0.5 eV": 57, "0.75 eV": 46, "1 eV": 34, "1.25 eV": 27, "1.5 eV": 24, "2 eV": 22, "3 eV": 18, "5 eV": 14}, "colour_CIELAB": {"L*": 77, "a*": 0, "b*": 1, "C*": 1}, "sunlight_absorbed_by_an_opaque_piece_percent": 45, "daylight_through_a_10_nm_film_percent": 21, "width_of_hyperbolic_range_eV": 0.0, "absorption_of_a_small_sphere_in_water_um2_per_um3": {"400 to 700 nm": 11, "700 to 1350 nm": 4.9}, "mean_interband_ε2_from_800_to_2500_nm": 36}, "ground_state": {"method": "r²SCAN", "program": "dft", "energy_above_hull_meV_per_atom": 54, "magnetic_order": "ferromagnetic"}, "notes_on_the_results": {"notes": ["The free electrons' plasma energy is 3.37 eV (3.6 along a, 3.0 along b and 3.5 along c). The plasmon is given for light polarised along a, where the crystal conducts best. That polarisation's ε₁ first rises through zero at 0.94 eV, but with an ε₂ of 36 that is too damped to count as a plasmon. The lowest zero that is sharp, or has little loss, is the plasmon at 21.86 eV.", "For light polarised along a, the ε₂ of the transitions between bands is already over 1 at 0.3 eV, the lowest energy that is looked at, so no onset is given. A clear window, in which it stays under 1 just above the plasmon, is looked for only where the plasmon lies under 5 eV.", "At 633 nm, depending on the polarisation, it reflects 52% along a, 53% along b and 50% along c, a contrast of 3 points.", "The absorption of a small sphere of it in water has no strong, clear peak between 0.5 and 5 eV, but rises to 38 μm² per μm³ by 5 eV. The sphere's plasmon needs ε₁ near −3.5 and a small ε₂.", "From 0.44 eV to 1.19 eV, ε₁ is negative for one polarisation and positive for another, and that is the widest of several such stretches. But to count as hyperbolic it has to be larger in size than ε₂ in both, and no such range is 0.05 eV wide. Within that stretch it comes nearest at 0.62 eV, where ε is −11 + 56i along a, 10 + 54i along b and −6.5 + 60i along c.", "The remaining notes are on the crystal's structure and ground state.", "Another structure of this formula, one from the Materials Project in space group P4/mbm, lies 36 meV per atom below the crystal."]}, "run_times": {"this_property": ["r²SCAN single point with independent-particle optics (5 atoms, 1,920 k-points, 960-point k-mesh for the optics, 61 bands, k·p interpolation between the k-points, spin-polarised): 1.8 min on 4 vCPUs (Intel Xeon)."]}}